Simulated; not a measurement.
{"formula": "Rb3Ca2Br7", "space_group": "I4/mmm", "property": "relaxed structure and formation energy", "method": {"name": "r²SCAN+rVV10", "program": "dft"}, "notes": ["A learned potential took the relaxation's first steps, and DFT finished it. No distortion of lower symmetry was looked for, except any that an order of spins or orbitals brings, so the crystal may be unstable against one.", "The hull is built from a list of measured and predicted phases of these elements, in the same method. Most of those were relaxed by a learned potential and then loosely by DFT, which in a few left the potential's cell as it was.", "A label such as Rb1 counts that element's sites, in the structure's order.", "The formation energy is relative to bcc Rb, fcc Ca and solid Br₂.", "Our list of phases has no other structure of this formula, so none was compared.", "The gap of a halide in r²SCAN+rVV10 is typically 25 to 35% too narrow, by our tests."], "structure": {"cell": {"a": 5.605, "c": 28.167}, "sites": [["Rb", "2a", 0, 0, 0], ["Rb", "4e", 0, 0, 0.1803], ["Ca", "4e", 0, 0, 0.3985], ["Br", "2b", 0, 0, 0.5], ["Br", "4e", 0, 0, 0.2988], ["Br", "8g", 0, 0.5, 0.0964]], "relaxed_in": "r²SCAN+rVV10", "before_relaxation": {"source": "a calculated one, made by putting other elements into a structure from the Materials Project or the Crystallography Open Database and relaxing it with the learned potential PET-OMat", "space_group": "I4/mmm", "cell": {"a": 5.724, "c": 28.839}, "sites": [["Rb", "2a", 0, 0, 0], ["Rb", "4e", 0, 0, 0.182], ["Ca", "4e", 0, 0, 0.3991], ["Br", "2b", 0, 0, 0.5], ["Br", "4e", 0, 0, 0.3003], ["Br", "8g", 0, 0.5, 0.0973]]}}, "values": {"formation_energy_eV_per_atom": -2.148, "energy_above_hull_meV_per_atom": 35, "cohesive_energy_eV_per_atom": 3.59, "band_gap_eV": 4.76, "gap_is_direct": false, "least_direct_gap_eV": 4.98, "density_g_per_cm3": 3.36, "volume_Å3_per_atom": 36.87, "magnetic_order": "none", "dimensions_of_bonding": 3, "is_polar": false, "nearest_neighbours_Å": {"Ca–Br": 2.81, "Rb–Br": 3.34}, "neighbours": {"Rb1": "12 Br (8 at 3.90 and 4 at 3.96 Å) [RbBr₁₂ cuboctahedron]", "Rb2": "9 Br (1 at 3.34, 4 at 3.67 and 4 at 4.01 Å)", "Ca": "6 Br (5 at 2.81 and 1 at 2.86 Å) [CaBr₆ octahedron]", "Br1": "2 Ca at 2.86 Å (180° apart) and 4 Rb at 3.96 Å", "Br2": "1 Ca at 2.81 Å and 5 Rb (1 at 3.34 and 4 at 4.01 Å)", "Br3": "2 Ca at 2.81 Å (174° apart) and 4 Rb (2 at 3.67 and 2 at 3.90 Å)"}, "lowest_mixture_of_other_formulas": [{"formula": "RbCaBr3", "space_group": "Cmcm", "share_of_atoms": 0.694, "formation_energy_eV_per_atom": -2.219, "structure_is_by_analogy": true}, {"formula": "Rb4CaBr6", "space_group": "R-3c", "share_of_atoms": 0.306, "formation_energy_eV_per_atom": -2.101, "structure_is_from": "Alexandria"}], "energy_above_that_mixture_meV_per_atom": 35}, "notes_on_the_results": {"notes": ["Through its 6 Br, Ca shares corners with 5 Ca (Ca–Br–Ca 174 to 180°). That count leaves out Rb.", "The relaxed crystal is itself among the listed phases, one from Alexandria.", "No moments survive from a start with parallel spins.", "The band gap is indirect, from the zone-boundary point k = (0.5, 0.5, 0) to Γ. The least direct gap lies at Γ. Here k is in the reciprocal axes of the conventional cell."], "on_the_method": {"known_error": "On compounds with a large volume per atom in our tests, it missed measured formation enthalpies by 0.06 eV per atom and volumes by 1.7% on average. Its competing phases and elements may have used any of our builds. Put on one zero, their energies agreed within 0.13 meV per atom in nine of ten, but about one magnetic run in fifty ended in another state."}}, "run_times": {"relaxation_and_ground_state": ["The learned potential PET-MAD, first guess at the structure, which DFT may not use (12 atoms): 11 s on 4 vCPUs (Intel Xeon).", "r²SCAN+rVV10 single point (12 atoms, 25 k-points, spin-polarised): 15 s on 4 vCPUs (Intel Xeon).", "r²SCAN+rVV10 relaxation (12 atoms, 25 k-points, 6 steps): 21 s on 4 vCPUs (Intel Xeon).", "r²SCAN+rVV10 relaxation (12 atoms, 100 k-points, 2 steps): 13 s on 16 vCPUs (Intel Xeon).", "r²SCAN+rVV10 single point with band energies (12 atoms, 25 k-points, bands at 30 k-points): 8 s on 16 vCPUs (Intel Xeon).", "r²SCAN+rVV10 single point with band energies (12 atoms, 25 k-points, bands at 7 k-points): 16 s on 4 vCPUs (Intel Xeon).", "Together these used 9.8 vCPU-minutes."]}}